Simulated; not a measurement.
{"formula": "YSc5N6", "space_group": "C2/m", "property": "point defect", "of": {"defect": "Zr on Y's site"}, "method": {"name": "HSE06 supercell at one k-point, with the atoms held where r²SCAN left them after a search in PBEsol, and corrected for its size", "program": "VASP 6.6.1, with our DFT code for the band gap and the permittivities, and pydefect 0.10.1 for the correction"}, "notes": ["Charges from +1 to −1 were calculated, in a supercell of 72 atoms whose images lie 9.7 Å apart. There, at one mean-value k-point, away from Γ, VASP relaxed nine defect structures with PBEsol, and then, with r²SCAN, the best at each charge that the defect held. A relaxation stops, often at its first step in the second functional, once it is predicted to gain under 4 meV more in the first or 8 meV in the second, and that gain is counted. One that runs out of steps may have up to 50 meV left. The size correction (after Kumagai and Oba) uses a static permittivity of 61 to 68 by axis.", "Only the nearest neighbours are listed, so longer bonds may be left out.", "A shallow level's depth isn't the hybrid's own, since the model takes its mass and permittivity from the study in r²SCAN."], "caution": "Some of these results are doubtful; see the notes after them.", "structure": {"cell": {"a": 5.6, "b": 9.701, "c": 5.595, "beta": 109.46}, "sites": [["Y", "2a", 0, 0, 0], ["Sc", "2d", 0, 0.5, 0.5], ["Sc", "4g", 0, 0.3337, 0], ["Sc", "4h", 0, 0.1689, 0.5], ["N", "4i", 0.2582, 0, 0.7446], ["N", "8j", 0.2434, 0.3284, 0.7453]], "relaxed_in": "r²SCAN", "starting_structure": "a calculated one from the Alexandria database"}, "values": {"host_band_gap_eV": 0.95, "stable_charges": [1, 0], "further_charges_may_be_stable": true, "transition_levels": [{"charges": "+1/0", "above_valence_band_eV": 0.95, "below_conduction_band_eV": 0.0, "kind": "shallow donor"}]}, "ground_state": {"method": "r²SCAN", "program": "our DFT code", "energy_above_hull_meV_per_atom": 39, "magnetic_order": "none"}, "notes_on_the_results": {"notes": ["VASP then ran HSE06 on two of the defect's structures and on the perfect cell, with the atoms held. Those are the states that were stable in r²SCAN or might become so, with any other spin that lay lowest in PBEsol but that neither of the two could hold, and the hybrid hasn't tested any other charge. The valence-band top is the perfect cell's highest level, moved by r²SCAN's step from its k-point to the true top, and the gap of 1.0 eV is HSE06's by our DFT code.", "As the Fermi level rises through the gap, the defect's charge goes from +1 to 0. (+1/0) is shallow: no deeper state of its electron was found, and a hydrogen-like model with a calculated band mass of 0.25 free-electron masses binds it by under 0.01 eV. No negative state was found to be stable in the gap.", "Counting from the valence-band top, the study from r²SCAN's energies, in the same gap, has (+1/0) shallow, under 0.01 eV from the conduction-band bottom by a hydrogen-like model.", "At a charge of +1, it has 6 N at 2.25 Å, where Y had 6 N at 2.35 Å.", "In HSE06 some of the charge is in a band at a charge of 0, so that state is left out.", "Where Zr has a partly filled d or f shell, its levels are less sure, since its structures and spins come from semilocal functionals, and a hybrid too can misplace such a shell. At a charge of −1 the extra electrons spread widely from each of the search's usual starting structures that settled in PBEsol, whose conduction band lies too low. So three distorted starting structures were relaxed again at a k-point where that band lies 0.75 eV higher. None gave a settled structure with those electrons localised in the gap. A DX centre isn't ruled out.", "These further numbers aren't settled. A state at a charge of 0 isn't counted, since some of the charge is in a band. If it is counted, then by HSE06's own states, at +1 and 0, (+1/0) lies 0.31 eV inside the conduction band. The energy of so spread an electron depends on the cell. At its one k-point, the perfect crystal's lowest empty level lies 0.54 eV above the conduction-band bottom, and the electron gains up to 0.15 eV by exchange with itself.", "The remaining notes are on the crystal's structure and ground state.", "In r²SCAN, a gap as narrow as this crystal's is often half the real one, or less."], "on_the_method": {"known_error": "Twenty donors' levels were 0.13 eV from measured ones on average, but the eight deeper than 0.1 eV were 0.3 off and the worst 1.2."}}, "run_times": {"this_property": ["Our DFT code, r²SCAN single point (12 atoms, 4×4×4 k-mesh): 7 s on 4 vCPUs (Intel Xeon 6975P-C).", "Our DFT code, HSE06 single point with band energies (12 atoms, 5×5×5 k-mesh, bands at 2 k-points): 1.9 min on 16 vCPUs (Intel Xeon).", "Our DFT code, r²SCAN single point with band energies (12 atoms, 135 k-points, bands at 4 k-points): 12 s on 4 vCPUs (Intel Xeon 6975P-C).", "Our DFT code, r²SCAN DFPT Γ-point phonons, permittivity and Born charges with their ground state (12 atoms, 180 k-points, 8×8×8 k-mesh for the density and further k-points of its own for the field's response): 1.9 min on 16 vCPUs (AMD EPYC).", "pydefect, finite-size charge corrections, 9 runs: 1 to 4 s each on 4 vCPUs (AMD EPYC), summing to 19 s.", "Its runs, timed or not, include those on the perfect crystal, and the semilocal search for the defect's structures."]}}